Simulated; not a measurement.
{"formula": "Cu2CdSnSe4", "space_group": "I-42m", "property": "relaxed structure and ground state", "method": {"name": "r²SCAN", "program": "ABINIT 10.8.3", "in_general": "The crystal is relaxed with density functional theory in ABINIT, a plane-wave PAW code, using r²SCAN, a meta-GGA functional, with spin. DFT starts from a learned potential's guess (PET-MAD or PET-OMat) where that lies near the starting structure, and from the starting structure too where the guess goes far. A few collinear magnetic orders are tried wherever a moment survives, and the relaxation keeps the starting symmetry unless such an order lowers it. All this is at 0 K, for perfectly ordered crystals, without zero-point energy, spin–orbit coupling, a Hubbard U or long-range dispersion forces. ABINIT's PAW files are the JTH set, which was made with PBE."}, "values": {"volume_Å3_per_atom": 24.58, "density_g_per_cm3": 5.69, "formation_energy_eV_per_atom": -0.45, "band_gap_eV": 0.0, "magnetic_order": "none"}, "structure": {"cell": {"a": 5.854, "c": 11.48}, "sites": [["Cu", "4d", 0, 0.5, 0.25], ["Cd", "2a", 0, 0, 0], ["Sn", "2b", 0, 0, 0.5], ["Se", "8i", 0.2441, 0.2441, 0.3596]], "relaxed_in": "r²SCAN", "starting_structure": "a measured one from the Crystallography Open Database", "before_relaxation": {"space_group": "I-42m", "cell": {"a": 5.834, "c": 11.404}, "sites": [["Cu", "4d", 0, 0.5, 0.25], ["Cd", "2a", 0, 0, 0], ["Sn", "2b", 0, 0, 0.5], ["Se", "8i", 0.2379, 0.2379, 0.3624]]}}, "measured": ["Measured at an unlisted temperature: a = 5.834 Å and c = 11.404 Å (Olekseyuk et al., Journal of Alloys and Compounds 340, 141, 2002; COD 1531985). The relaxed volume is 1.4% larger. In the measured cell, the relaxed fractional coordinates put every atom within 0.06 Å of its measured place."], "notes_on_the_results": {"notes": ["Relaxed Cu₂CdSnSe₄: space group I-42m, 8 atoms in the primitive cell, 24.58 Å³ per atom, 5.69 g/cm³", "Neighbours: Cu has 4 Se at 2.42 Å [CuSe₄ tetrahedron, angles 106 to 117°]. Cd has 4 Se at 2.66 Å [CdSe₄ tetrahedron, angles 105 to 112°]. Sn has 4 Se at 2.58 Å [SnSe₄ tetrahedron, angles 103 to 113°]. Se has 2 Cu at 2.42 Å, 1 Sn at 2.58 Å and 1 Cd at 2.66 Å.", "Formation energy: −0.450 eV per atom, from fcc Cu (space group Fm-3m), hcp Cd (space group P6_3/mmc), grey Sn (space group Fd-3m) and trigonal Se (space group P3_121).", "Magnetism: no moments. No lower state came from starting with parallel spins.", "Band gap (r²SCAN): none, or under 0.05 eV, as the valence and conduction bands touch or nearly do. They are at most 0.01 eV apart, and the search goes no further. The density of states at the Fermi level, averaged over about 0.1 eV, is under 0.02 per eV per atom."]}, "run_times": {"this_calculation": ["ABINIT, r²SCAN single point, 4 runs (8 atoms): from 95 s (147 k-points, light settings) to 56 min (147 k-points, spin-polarised, light settings) on 16 vCPUs, summing to 86 min.", "The learned potential PET-OMat, finite-difference Hessian to precondition DFT's relaxation (8 atoms): 7 s on 4 vCPUs (Intel Xeon).", "ABINIT, r²SCAN relaxation (8 atoms, 5×5×5 k-mesh, 3 steps): 6.3 min on 16 vCPUs (Intel Xeon).", "ABINIT, r²SCAN single point with band energies (8 atoms, 245 k-points, bands at 271 k-points): 6.5 min on 16 vCPUs (Intel Xeon).", "Together these used 26 vCPU-hours."]}}